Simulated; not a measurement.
{"formula": "AcTl2O", "space_group": "P4/nmm", "property": "optical response and colour of a metal", "method": {"name": "r²SCAN+rVV10", "program": "dft", "known_error": "In our tests on 21 metals, its reflectance near 633 nm missed the measured one by 4 percentage points in the median, but by 19 to 28 in copper, TiN and AuAl₂, and in an earlier test by 38 in VN."}, "notes": ["The spectrum is that of independent particles, without local fields or spin–orbit coupling. The free electrons' damping isn't calculated, but taken as 0.1 eV. The transitions between bands are smeared by 0.1 eV, and their lifetimes, which would smooth peaks and dips, are left out.", "A reflectance is a flat surface's at normal incidence, and the colour is that of its mirror reflection in daylight. They and ε are means over polarisations. The film is free-standing and has that mean ε, and the sunlight is AM1.5G. The sphere is far smaller than the wavelength, and a value for a range is a mean over photon energy. The dip is the lowest clear local minimum from 390 to 750 nm, and its place is only rough.", "The lowest plasmon is taken as the first energy at which ε₁ rises through zero with an ε₂ under 2, or under 5 if that zero is sharp. The strongest peak of energy loss can lie far higher. Over 8 eV ε₁ often grazes zero, so the plasmon can be many eV wide, and another zero could have counted. Its energy hasn't been tested against measurement."], "structure": {"origin_choice": 2, "cell": {"a": 4.219, "c": 11.628}, "sites": [["Ac", "2c", 0.25, 0.25, 0.109], ["Tl", "2c", 0.25, 0.25, 0.4275], ["Tl", "2c", 0.25, 0.25, 0.6954], ["O", "2a", 0.75, 0.25, 0]], "relaxed_in": "r²SCAN+rVV10", "starting_structure": "a guess, made by putting other elements into another crystal's structure, and relaxing or resizing it with learned potentials"}, "values": {"unscreened_plasma_energy_of_free_electrons_eV": 4.95, "least_unscreened_plasma_energy_over_polarisations_eV": 0.62, "polarisation_of_plasmon_and_onset": "across c", "lowest_plasmon_eV": 9.73, "interband_onset_eV": null, "reflectance_percent": {"450 nm": 51, "550 nm": 63, "633 nm": 61, "650 nm": 60}, "permittivity_at_633_nm": {"ε1": -0.7, "ε2": 18}, "dip_in_reflectance": {"wavelength_nm": 460, "reflectance_percent": 50}, "interband_ε2": {"0.5 eV": 5.8, "0.75 eV": 6.4, "1 eV": 12, "1.25 eV": 18, "1.5 eV": 21, "2 eV": 17, "3 eV": 14, "5 eV": 3.2}, "plasmonic_quality_−ε1/ε2_at_633_nm": 0.04, "colour_CIELAB": {"L*": 83, "a*": -4, "b*": 7, "C*": 8}, "sunlight_absorbed_by_an_opaque_piece_percent": 37, "daylight_through_a_10_nm_film_percent": 29, "width_of_hyperbolic_range_eV": 0.66, "absorption_of_a_small_sphere_in_water_um2_per_um3": {"400 to 700 nm": 20, "700 to 1350 nm": 4.8}, "mean_interband_ε2_from_800_to_2500_nm": 13}, "ground_state": {"method": "r²SCAN+rVV10", "program": "dft", "energy_above_hull_meV_per_atom": 0, "magnetic_order": "none"}, "notes_on_the_results": {"notes": ["The free electrons' plasma energy is 4.95 eV (6.0 across c and 0.6 along c). The plasmon is given for light polarised across c, where the crystal conducts best. That polarisation's ε₁ first rises through zero at 5.65 eV, but with an ε₂ of 2.4 that is too damped to count as a plasmon. With such a loss a zero counts only if its width is under a fifth of its energy, and this one's width is 2.88 eV. The lowest zero that is sharp, or has little loss, is the plasmon at 9.73 eV. By axis, the lowest plasmons are: none under 8 eV (a zero at 5.65 eV is too damped) across c and 7.21 eV along c.", "Up to 8 eV, the mean ε₂ of the transitions between bands has local peaks of 23 at 1.4 eV and 21 at 2.8 eV. For light polarised across c, the ε₂ of the transitions between bands is already over 1 at 0.3 eV, the lowest energy that is looked at, so no onset is given. A clear window, in which it stays under 1 just above the plasmon, is looked for only where the plasmon lies under 5 eV.", "At 633 nm, by axis, ε is −9.7 + 14i across c and 17 + 24i along c. Depending on the polarisation, it reflects 65% across c and 52% along c, a contrast of 13 points.", "Between 0.5 and 5 eV, a small sphere of it in water absorbs with its most prominent peak at 3.37 eV, where its cross-section for each volume is 76 μm² per μm³ and ε is −3.8 + 3.4i for the polarisation that absorbs most. By 5 eV that cross-section has risen further, to 100. The sphere's plasmon needs ε₁ near −3.5 and a small ε₂.", "From 0.3 eV, the lowest energy that is looked at, to 0.96 eV the crystal is hyperbolic: ε₁ is negative for one polarisation and positive for another, and in both larger in size than ε₂. The loss matters least at 0.54 eV, where ε is −106 + 29i across c and 22 + 2.8i along c. Its upper end is set by the negative ε₁, and just beyond it ε is −18 + 19i across c."]}, "run_times": {"this_property": ["r²SCAN+rVV10 single point with independent-particle optics (8 atoms, 300 k-points, 82 empty bands, k·p interpolation between the k-points): 45 min on 4 vCPUs (Intel Xeon)."]}}